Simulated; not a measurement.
{"subject": "GaAs with Pb on 1.56% of the Ga sites (3.4×10²⁰ cm⁻³)", "series": ["Dopants on 1.56% of the Ga sites of GaAs (3.4×10²⁰ cm⁻³)", "Pb on Ga in GaAs"], "host": {"name": "GaAs", "space_group": "F-43m", "conventional_vectors_ang": {"a": [5.668, 0.0, 0.0], "b": [0.0, 5.668, 0.0], "c": [0.0, 0.0, 5.668]}, "about": "Its lattice was relaxed beforehand in our DFT code, with r²SCAN.", "conduction_edge_at": "Γ", "valence_edge_at": "Γ"}, "cell": {"about": "One neutral dopant in a periodic cell with the undoped lattice, so the dopants form an ordered array, all of them substitutional, with no pairs, clusters or compensating defects. It doesn't show whether so much can be dissolved, or how much of it would be active in a real sample. In particular, one neutral dopant can't form a negative DX centre by taking another's electron.", "formula": "Ga63As64Pb", "nearest_dopants_apart_ang": 16.0, "vectors_ang": [[0.0, 11.336, 11.336], [11.336, 0.0, 11.336], [11.336, 11.336, 0.0]]}, "structure": {"method": "r²SCAN in VASP 6.6.1 (our patched build), on a k-mesh of 3×3×3, through Γ, with our own optimiser. PBEsol first relaxed 6 starts with no symmetry in a cell of 64 atoms: the dopant on its site, with its neighbours moved out or in, with a bond broken in either of two ways, and shaken. r²SCAN then relaxed the lowest few there, each with the symmetry that it nearly had, and the best once more with no symmetry and a bond stretched. The lowest, and up to three others that might be lower at this concentration, were then relaxed in this cell. A form with less symmetry is taken only if it's lower by about 0.03 eV. In r²SCAN, a dopant whose valence differs from the replaced atom's began with a moment, and unless one is given lost it, or was lower without it. A hybrid's own relaxation, which wasn't run, might trap a carrier that this leaves free.", "site": "Ga site, beside 4 As", "point_group": "-43m", "keeps_the_site's_symmetry": true, "dopant's_move_ang": 0.0, "bonds_ang": ["As 2.710", "As 2.710", "As 2.710", "As 2.710"], "the_replaced_atom's_bonds_ang": ["As 2.454", "As 2.454", "As 2.454", "As 2.454"], "atoms_near_the_dopant_ang": ["Pb 0.000 0.000 0.000", "As 1.565 -1.565 -1.565", "As -1.565 -1.565 1.565", "As 1.565 1.565 1.565", "As -1.565 1.565 -1.565", "Ga 2.875 2.875 -0.008", "Ga -2.875 -2.875 -0.008", "Ga 2.875 -0.008 2.875", "Ga 0.008 -2.875 2.875", "Ga -2.875 -0.008 -2.875", "Ga 0.008 2.875 -2.875", "Ga -0.008 2.875 2.875", "Ga -2.875 0.008 2.875", "Ga -2.875 2.875 0.008", "Ga -0.008 -2.875 -2.875", "Ga 2.875 0.008 -2.875", "Ga 2.875 -2.875 0.008"]}, "lattice_strain": {"no_result": "It's left out, as this cell's k-mesh is too coarse. "}, "bands": {"method": "Each method is a self-consistent run in VASP 6.6.1 (our patched build) on the structure above, with a Gaussian smearing of 0.08 eV and no spin–orbit coupling. Our own script unfolds its orbitals by projecting them on the host's Bloch states. A doped cell's band edge is where most of the weight of the host's edge state has gone, so the dopant's own states may lie in the gap beyond it. Where the dopant splits degenerate states, an edge or valley is the mean of those that fold onto one k-point of the cell. Changes are from the same cell with no dopant, and an edge's own shift is against the mean potential at the cores of the host's atoms beyond the dopant's neighbours. A share on an atom is that of the weight within all the atoms' spheres. Carriers count as free where over half of their orbital (or 35%, if that gives a whole number of them) lies on the host's few states nearest the edge, or nearly all on its nearest dozen, and the edge itself holds some. Two filled orbitals that share one such state evenly count as one. The plane waves reach 430 eV, with the PAW files As_GW, Ga_d_GW and Pb_d_GW. Levels are from the doped cell's valence edge, and their ranges are over the k-points that were run. The dopant's own are the states with over a quarter of their weight on it, within the energies that were looked at. For these levels, an edge that isn't well defined is taken as the undoped cell's, aligned by the potential at the cores, or, in a cell with no free carriers or partly filled band, as its lowest empty level, if that is higher.", "known_error": "Which of a dopant's carriers are bound, and its own levels, weren't checked against measurements, and one dopant in a cell can't be a mixture of charge states. Mo on 6.25% of In₂O₃'s In sites has no free electrons here in HSE06, though measured Mo-doped films have 2 to 5×10²⁰ cm⁻³. In our tests on F in ZnO and Al in Si, a cutoff of 620 eV with finer grids moved the meta-GGAs' change of gap, Fermi level and mass by at most 1%. For Al in 54 atoms of Si, a finer k-mesh moved HSE06's by 3%, 1% and under 1%. The array's shape matters. For 147 dopants in two shapes of cell, scaled to one concentration, r²SCAN's change of gap differed by a median of 0.012 eV (28% of it), and for one in ten by over 0.04 eV, or more than its own size. ", "r²SCAN, a meta-GGA": {"k_mesh": "3×3×3, through Γ", "spin": "It was started with a moment, and lost it.", "outcome": "The dopant mixes so strongly with the host's conduction band that its electrons are neither clearly free nor clearly bound, so they are given no number, Fermi level or mass.", "conduction_edge": {"note": "It isn't well defined, since the dopant spreads its weight over levels that lie well apart.", "split_between": [{"shift_eV": -0.158, "weight_percent": 47}, {"shift_eV": 0.071, "weight_percent": 52}]}, "valence_edge": {"shift_eV": -0.006, "weight_kept_percent": 99, "on_the_dopant_percent": 0.6}, "next_valleys": [{"band": "conduction", "at": "L", "from_the_edge_when_undoped_eV": 0.41, "change_eV": null}], "conduction_band_at_the_level_that_one_electron_for_each_dopant_would_reach": {"slope_over_the_undoped_band's": 0.97, "at_each_pair_of_k_points": [0.97, 0.97, 0.97, 0.98], "with_only_the_seven_nearest_put_down_to_the_array": 0.96, "with_the_array's_own_slowing": 0.92, "weight_kept_percent": 81, "on_the_dopant_percent": 0.9, "mostly_in_its_shell": "s", "on_the_replaced_atom_when_undoped_percent": 0.9}, "notes": ["It may also have a state with a moment, as another method does. Their energies weren't compared."]}, "TASK, a meta-GGA made for band gaps": {"k_mesh": "3×3×3, through Γ", "spin": "It was started with a moment, and the array's moments are all parallel. An edge's level is the two spins' mean.", "outcome": "It gives no free carriers.", "moment_bohr_magnetons": {"cell": 0.86, "in_the_dopant's_sphere": 0.14, "in_its_neighbours'": 0.36}, "conduction_edge": {"note": "It isn't well defined, since the dopant spreads its weight over levels that lie well apart.", "split_in_the_minority_spin_between": [{"shift_eV": -0.276, "weight_percent": 23}, {"shift_eV": 0.035, "weight_percent": 75}]}, "valence_edge": {"shift_eV": 0.005, "weight_kept_percent": 99, "on_the_dopant_percent": 0.7, "minority_spin_over_majority_eV": 0.012}, "gap_between_the_cell's_filled_and_empty_bands_at_the_k_points_run_eV": -0.157, "next_valleys": [{"band": "conduction", "at": "L", "from_the_edge_when_undoped_eV": 0.338, "change_eV": null}], "conduction_band_at_the_level_that_one_electron_for_each_dopant_would_reach": {"slope_over_the_undoped_band's": 0.98, "at_each_pair_of_k_points": [0.98, 0.98, 0.98, 0.99], "with_only_the_seven_nearest_put_down_to_the_array": 0.98, "with_the_array's_own_slowing": 0.95, "weight_kept_percent": 87, "on_the_dopant_percent": 0.5, "on_the_replaced_atom_when_undoped_percent": 1.0}, "impurity_bands_in_the_gap": [{"spin": "majority", "mean_eV": 1.33, "range_eV": [0.97, 1.42], "filled_percent": 93, "on_the_dopant_percent": 27, "on_its_neighbours_percent": 47, "can_hold_electrons": 1}], "dopant's_own_levels": [{"shell": "s", "lies": "in the gap", "spin": "majority", "mean_eV": 1.35, "range_eV": [1.24, 1.42], "filled_percent": 93, "on_the_dopant_percent": 27}], "energies_looked_at_eV": [-1.2, 3.6], "notes": ["The cell's own gap is negative, as its filled and empty bands overlap."]}, "LAK, a meta-GGA made for gaps and bonding": {"k_mesh": "3×3×3, through Γ", "spin": "It was started with a moment, and the array's moments are all parallel. An edge's level is the two spins' mean.", "outcome": "The dopant mixes so strongly with the host's conduction band that its electrons are neither clearly free nor clearly bound, so they are given no number, Fermi level or mass.", "moment_bohr_magnetons": {"cell": 0.91, "in_the_dopant's_sphere": 0.13, "in_its_neighbours'": 0.36}, "conduction_edge": {"note": "It isn't well defined, since the dopant spreads its weight over levels that lie well apart.", "split_in_the_minority_spin_between": [{"shift_eV": -0.141, "weight_percent": 39}, {"shift_eV": 0.041, "weight_percent": 59}]}, "valence_edge": {"shift_eV": 0.002, "weight_kept_percent": 99, "on_the_dopant_percent": 0.7, "minority_spin_over_majority_eV": 0.01}, "gap_between_the_cell's_filled_and_empty_bands_at_the_k_points_run_eV": -0.076, "next_valleys": [{"band": "conduction", "at": "L", "from_the_edge_when_undoped_eV": 0.271, "change_eV": null}], "impurity_bands_in_the_gap": [{"spin": "majority", "mean_eV": 1.26, "range_eV": [0.9, 1.35], "filled_percent": 94, "on_the_dopant_percent": 27, "on_its_neighbours_percent": 46, "can_hold_electrons": 1}], "dopant's_own_levels": [{"shell": "s", "lies": "in the gap", "spin": "majority", "mean_eV": 1.28, "range_eV": [1.17, 1.35], "filled_percent": 94, "on_the_dopant_percent": 27}], "energies_looked_at_eV": [-1.2, 3.4], "notes": ["The cell's own gap is negative, as its filled and empty bands overlap."]}, "no_result": {"HSE06": "It wasn't run in this cell."}}, "run_times": ["PBEsol relaxation of a doped cell in VASP, 6 runs (64 atoms): 248 to 477 s each on 8 vCPUs (AMD EPYC, Intel Xeon).", "r²SCAN relaxation of a doped cell in VASP, 4 runs (64 to 128 atoms): 1,593 to 8,947 s each on 32 vCPUs (AMD EPYC, Intel Xeon).", "r²SCAN bands of the doped cell in VASP, 2 runs (128 atoms): 3,380 to 7,945 s each on 32 vCPUs (AMD EPYC).", "r²SCAN bands of the undoped cell in VASP (128 atoms): 3,334 s on 32 vCPUs (Intel Xeon).", "r²SCAN bands of the undoped cell with carriers in a uniform background in VASP (128 atoms): 3,228 s on 32 vCPUs (AMD EPYC).", "TASK bands of the doped cell in VASP (128 atoms): 10,219 s on 32 vCPUs (Intel Xeon).", "TASK bands of the undoped cell in VASP (128 atoms): 2,604 s on 32 vCPUs (AMD EPYC).", "LAK bands of the doped cell in VASP (128 atoms): 5,459 s on 32 vCPUs (AMD EPYC).", "LAK bands of the undoped cell in VASP (128 atoms): 3,151 s on 32 vCPUs (AMD EPYC).", "r²SCAN stress of the doped cell in VASP (128 atoms): 9,287 s on 32 vCPUs (Intel Xeon).", "r²SCAN stress of the undoped cell in VASP (128 atoms): 3,345 s on 32 vCPUs (AMD EPYC)."]}